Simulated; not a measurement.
{"formula": "AgNiSe3", "space_group": "C2/m", "property": "band gap", "method": {"name": "HSE06, without phonons or spin–orbit coupling", "program": "dft", "known_error": "In our tests on 44 magnetic insulators of 3d metals, HSE06 missed the measured gap, mostly an edge of absorption, by 0.7 eV on average, and was usually too wide."}, "notes": ["Whether the gap is direct is judged in the zone of the magnetic cell, which is twice as large as the crystal's primitive cell and folds its bands.", "HSE06 can open a false gap in a magnetic chalcogenide, pnictide or intermetallic compound of V, Cr, Fe, Co or Ni that is really a metal, or make a real gap far too wide: in one of our tests three times the measured one."], "caution": "The crystal's structure or ground state is in some doubt; see the notes after the results.", "values": {"band_gap_eV": 0.2, "gap_type": "direct", "least_direct_gap_eV": 0.2, "sizes_of_the_largest_moments_within_atomic_spheres_μB": {"Ni": 1.15}}, "structure": {"cell": {"a": 6.822, "b": 11.795, "c": 5.736, "beta": 118.62}, "sites": [["Ag", "4i", 0.1238, 0, 0.289], ["Ni", "4g", 0, 0.3325, 0], ["Se", "4i", 0.4886, 0, 0.2274], ["Se", "8j", 0.0846, 0.1938, 0.7441]], "relaxed_in": "r²SCAN", "starting_structure": "a calculated one from the Alexandria database"}, "ground_state": {"method": "r²SCAN", "program": "dft", "energy_above_hull_meV_per_atom": 57, "band_gap_eV": 0.0, "magnetic_order": "antiferromagnetic"}, "notes_on_the_results": {"notes": ["The remaining notes are on the crystal's structure and ground state.", "Only some starts reach its moments, and DFT often gives such a metal moments that the real one lacks, so this one's may not be real.", "The ground state's bands, in r²SCAN, touch or overlap only slightly, and that functional can close a real gap."]}, "run_times": {"this_property": ["HSE06 single point with band energies, 4 runs (20 atoms, 45 k-points, spin-polarised): from 2.2 min (bands at 15 k-points) to 4.3 min (bands at 14 k-points) on 32 vCPUs, summing to 12 min.", "PBEsol+U single point, 2 runs (20 atoms, 12 k-points, spin-polarised): 15 to 22 s each on 4 vCPUs (AMD EPYC).", "PBEsol+U search for the lowest filling of the orbitals (20 atoms, 12 k-points, spin-polarised, light settings): 20 s on 4 vCPUs (AMD EPYC).", "Together these used 6.3 vCPU-hours."]}}